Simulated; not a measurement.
{"formula": "Li4CrF7", "space_group": "F-43m", "property": "relaxed structure and formation energy", "method": {"name": "r²SCAN+U (U = 1 eV on Cr)", "program": "dft", "known_error": "On oxides and halides with a U in our tests, it missed measured formation enthalpies by 0.03 eV per atom and volumes by 1% on average. Its competing phases and elements may have used any of our builds. Put on one zero, their energies agreed within 0.13 meV per atom in nine of ten, but about one magnetic run in fifty ended in another state."}, "notes": ["A learned potential took the relaxation's first steps, and DFT finished it. No distortion of lower symmetry was looked for, except any that an order of spins or orbitals brings, so the crystal may be unstable against one.", "The hull is built from a list of measured and predicted phases of these elements, in the same method. Most of those were relaxed by a learned potential and then loosely by DFT, which in a few left the potential's cell as it was.", "The energies of the metals with a U, and of O₂, F₂ and Cl₂, each have a shift that is fitted to measured formation enthalpies.", "In our tests on fluorides of Cr and Co, the method favoured the metal's higher valence by about 0.2 eV per metal atom, which bears on the energy above the hull.", "A label such as F1 counts that element's sites, in the structure's order.", "The formation energy is relative to bcc Li, Cr's fitted energy and F₂'s fitted energy.", "Our list of phases has no other structure of this formula, so none was compared.", "In our tests on five chlorides and bromides, the gap in r²SCAN with a U was up to 1.5 eV too narrow. We have tested no fluoride, whose gap may be several eV too narrow.", "r²SCAN+U can choose the wrong magnetic order, or give one to a crystal that really has none."], "caution": "Some of these results are doubtful; see the notes after them.", "structure": {"cell": {"a": 8.233}, "sites": [["Li", "16e", 0.3738, 0.3738, 0.3738], ["Cr", "4a", 0, 0, 0], ["F", "4c", 0.25, 0.25, 0.25], ["F", "24f", 0.2348, 0, 0]], "relaxed_in": "r²SCAN+U (U = 1 eV on Cr)", "before_relaxation": {"source": "a calculated one, made by putting other elements into a structure from the Materials Project or the Crystallography Open Database and relaxing it with the learned potential PET-OMat", "space_group": "F-43m", "cell": {"a": 8.373}, "sites": [["Li", "16e", 0.3733, 0.3733, 0.3733], ["Cr", "4a", 0, 0, 0], ["F", "4c", 0.25, 0.25, 0.25], ["F", "24f", 0.2353, 0, 0]]}}, "values": {"formation_energy_eV_per_atom": -3.123, "energy_above_hull_meV_per_atom": 36, "band_gap_eV": 3.93, "gap_is_direct": true, "least_direct_gap_eV": 3.93, "density_g_per_cm3": 2.53, "volume_Å3_per_atom": 11.63, "magnetic_order": "ferromagnetic", "kind_of_order_is_decided_in_this_method": false, "net_moment_μB_per_formula_unit": 3.0, "dimensions_of_bonding": 3, "is_polar": false, "nearest_neighbours_Å": {"Li–F": 1.77, "Cr–F": 1.93}, "neighbours": {"Li": "4 F (1 at 1.77 and 3 at 1.86 Å) [LiF₄ tetrahedron]", "Cr": "6 F at 1.93 Å [CrF₆ octahedron]", "F1": "4 Li at 1.77 Å", "F2": "2 Li at 1.86 Å and 1 Cr at 1.93 Å"}, "shortest_distances_of_other_pairs_Å": {"Li–Li": 2.88, "Li–Cr": 3.41}, "lowest_mixture_of_other_formulas": [{"formula": "Li3CrF6", "space_group": "C2/c", "share_of_atoms": 0.833, "formation_energy_eV_per_atom": -3.155, "structure_is_from": "the Materials Project"}, {"formula": "LiF", "space_group": "Fm-3m", "share_of_atoms": 0.167, "formation_energy_eV_per_atom": -3.182, "structure_is_from": "the Materials Project"}], "energy_above_that_mixture_meV_per_atom": 36}, "notes_on_the_results": {"notes": ["Another state ties with parallel spins, which are shown by convention.", "The lowest orders that were compared lie within 1 meV per magnetic atom of each other, so in this method the crystal would order only below about 10 K, if at all, unless other pairs of spins couple more strongly.", "Through its 4 F, Li shares corners with 6 Li (Li–F–Li 104 to 109°) and 3 Cr. Through its 6 F, Cr shares corners with 12 Li.", "The magnetic order is undecided, since the lowest states are too close to rank with confidence.", "The gap depends on the order: in r²SCAN+U and on the same k-points, another state, with opposed spins and no net moment, has a gap that is 0.09 eV wider.", "Occupations of the d shells' natural orbitals, out of 1 for each spin, with U = 1 eV on Cr: Cr, majority 0.97 × 3, 0.23 × 2 and minority 0.19 × 2, 0.08 × 3.", "The band gap is direct, at X. Both edges of the gap belong to the majority spin."]}, "run_times": {"relaxation_and_ground_state": ["r²SCAN+U single point, 6 runs (spin-polarised): from 7 s (12 atoms, 4×4×4 k-mesh) to 20 s (12 atoms, 432 k-points) on 4 vCPUs (Intel Xeon), summing to 67 s.", "r²SCAN+U single point (24 atoms, 216 k-points, spin-polarised): 15 s on 16 vCPUs (Intel Xeon).", "r²SCAN+U relaxation (12 atoms, 4×4×4 k-mesh, spin-polarised, 6 steps): 14 s on 4 vCPUs (Intel Xeon).", "r²SCAN+U single point (12 atoms, 4×4×4 k-mesh, light settings): 7 s on 4 vCPUs (Intel Xeon).", "r²SCAN+U single point with band energies, 3 runs (12 atoms, 432 k-points, spin-polarised): from 13 s (bands at 32 k-points) to 23 s (bands at 26 k-points) on 4 vCPUs (Intel Xeon), summing to 50 s.", "Together these used 13 vCPU-minutes."]}}